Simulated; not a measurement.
{"formula": "Sc6Cu5Zn", "space_group": "Cmmm", "property": "optical response and colour of a metal", "method": {"name": "r²SCAN", "program": "dft", "known_error": "In our tests on 21 metals, its reflectance near 633 nm missed the measured one by 4 percentage points in the median, but by 19 to 28 in copper, TiN and AuAl₂, and in an earlier test by 38 in VN."}, "notes": ["The spectrum is that of independent particles, without local fields or spin–orbit coupling. The free electrons' damping isn't calculated, but taken as 0.1 eV. The transitions between bands are smeared by 0.1 eV, and their lifetimes, which would smooth peaks and dips, are left out.", "A reflectance is a flat surface's at normal incidence, and the colour is that of its mirror reflection in daylight. They and ε are means over polarisations. The film is free-standing and has that mean ε, and the sunlight is AM1.5G. The sphere is far smaller than the wavelength, and a value for a range is a mean over photon energy. The dip is the lowest clear local minimum from 390 to 750 nm, and its place is only rough.", "r²SCAN puts the filled d bands of Cu too high, so any transitions from them begin too low, in a true metal by some tenths of an eV.", "The lowest plasmon is taken as the first energy at which ε₁ rises through zero with an ε₂ under 2, or under 5 if that zero is sharp. The strongest peak of energy loss can lie far higher. Over 8 eV ε₁ often grazes zero, so the plasmon can be many eV wide, and another zero could have counted. Its energy hasn't been tested against measurement."], "structure": {"cell": {"a": 4.601, "b": 13.808, "c": 6.499}, "sites": [["Sc", "4k", 0, 0, 0.2447], ["Sc", "8n", 0, 0.3311, 0.2482], ["Cu", "2b", 0.5, 0, 0], ["Cu", "4i", 0, 0.1664, 0], ["Cu", "4j", 0, 0.162, 0.5], ["Zn", "2c", 0.5, 0, 0.5]], "relaxed_in": "r²SCAN", "starting_structure": "a calculated one from the Alexandria database"}, "values": {"unscreened_plasma_energy_of_free_electrons_eV": 4.64, "least_unscreened_plasma_energy_over_polarisations_eV": 4.56, "polarisation_of_plasmon_and_onset": "none, as they are those of the mean ε", "lowest_plasmon_eV": 13.06, "interband_onset_eV": null, "reflectance_percent": {"450 nm": 34, "550 nm": 37, "633 nm": 44, "650 nm": 45}, "permittivity_at_633_nm": {"ε1": -1.9, "ε2": 7.8}, "dip_in_reflectance": {"wavelength_nm": 480, "reflectance_percent": 31}, "interband_ε2": {"0.5 eV": 77, "0.75 eV": 29, "1 eV": 11, "1.25 eV": 9.3, "1.5 eV": 7.4, "2 eV": 7.5, "3 eV": 8.8, "5 eV": 9.1}, "plasmonic_quality_−ε1/ε2_at_633_nm": 0.24, "colour_CIELAB": {"L*": 67, "a*": 6, "b*": 5, "C*": 8}, "sunlight_absorbed_by_an_opaque_piece_percent": 42, "daylight_through_a_10_nm_film_percent": 50, "width_of_hyperbolic_range_eV": 0.0, "absorption_of_a_small_sphere_in_water_um2_per_um3": {"400 to 700 nm": 24, "700 to 1350 nm": 9.8}, "mean_interband_ε2_from_800_to_2500_nm": 22}, "ground_state": {"method": "r²SCAN", "program": "dft", "energy_above_hull_meV_per_atom": 3, "magnetic_order": "none"}, "notes_on_the_results": {"notes": ["The free electrons' plasma energy is 4.64 eV (4.6 along a, 4.6 along b and 4.7 along c). The mean ε₁ first rises through zero at 2.23 eV, but with an ε₂ of 7.3 that is too damped to count as a plasmon. The lowest zero that is sharp, or has little loss, is the plasmon at 13.06 eV.", "Up to 8 eV, the mean ε₂ of the transitions between bands has local peaks of 10 at 3.8 eV and 11 at 5.3 eV. It is already over 1 at 0.3 eV, the lowest energy that is looked at, so no onset is given. A clear window, in which it stays under 1 just above the plasmon, is looked for only where the plasmon lies under 5 eV.", "Between 0.5 and 5 eV, a small sphere of it in water absorbs with its most prominent peak at 4.41 eV, where its cross-section for each volume is 49 μm² per μm³ and ε is 0.52 + 7.2i. The sphere's plasmon needs ε₁ near −3.5 and a small ε₂."]}, "run_times": {"this_property": ["r²SCAN single point with independent-particle optics (12 atoms, 320 k-points, 80-point k-mesh for the optics, 180 bands, k·p interpolation between the k-points): 2.1 min on 4 vCPUs (AMD EPYC)."]}}